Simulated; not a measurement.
{"formula": "Y3SnSe6", "space_group": "Cmc2_1", "property": "electric field gradients and quadrupole couplings", "method": {"name": "r²SCAN+rVV10", "program": "dft", "known_error": "In our tests on 74 crystals, 83 quadrupole couplings of various elements lay typically 10% from the measured ones, and within 25% four times in five, though small ones can be far off."}, "notes": ["The gradients are for atoms at rest. Vzz is the tensor's principal value of largest size. A site's number counts its element's sites in the structure's order.", "Spin–orbit coupling is left out, which can move the gradients at and beside Sn. In our tests it moved some heavy elements' by next to nothing, and Bi's in Bi₂Se₃ by over half."], "caution": "Some of these results are doubtful; see the notes after them.", "values": {"sites": {"Y1": {"Vzz_1e21_V_per_m2": 2.26, "asymmetry": 0.36}, "Y2": {"Vzz_1e21_V_per_m2": -5.08, "asymmetry": 0.79}, "Sn": {"Vzz_1e21_V_per_m2": 4.61, "asymmetry": 0.6}, "Se1": {"Vzz_1e21_V_per_m2": 22.6, "asymmetry": 0.02, "Vzz_axis": "towards a neighbouring Sn"}, "Se2": {"Vzz_1e21_V_per_m2": 18.5, "asymmetry": 0.33, "Vzz_axis": "towards a neighbouring Sn"}, "Se3": {"Vzz_1e21_V_per_m2": 2.19, "asymmetry": 0.35, "Vzz_axis": "at 81° to its shortest bond (to Y)"}, "Se4": {"Vzz_1e21_V_per_m2": 22.8, "asymmetry": 0.33, "Vzz_axis": "towards a neighbouring Sn"}}}, "structure": {"cell": {"a": 11.07, "b": 13.79, "c": 6.94}, "sites": [["Y", "4a", 0, 0.094, 0], ["Y", "8b", 0.1859, 0.3981, 0.1097], ["Sn", "4a", 0, 0.3271, 0.6192], ["Se", "4a", 0, 0.2675, 0.2523], ["Se", "4a", 0, 0.492, 0.8749], ["Se", "8b", 0.1657, 0.0348, 0.2998], ["Se", "8b", 0.1673, 0.2351, 0.8213]], "relaxed_in": "r²SCAN+rVV10", "starting_structure": "a calculated one from the Alexandria database"}, "ground_state": {"method": "r²SCAN+rVV10", "program": "dft", "energy_above_hull_meV_per_atom": 70, "magnetic_order": "none"}, "notes_on_the_results": {"notes": ["By Löwdin's projections, Se1's p orbital along the axis of Vzz holds 1.37 electrons, and the two across it 1.63 each on average; Se2's p orbital along the axis of Vzz holds 1.41 electrons, and the two across it 1.63 each on average; Se4's p orbital along the axis of Vzz holds 1.37 electrons, and the two across it 1.64 each on average. These counts move charge from anions to cations, so they compare only between sites with like neighbours, and to about 0.03 electron. In our tests such counts followed large changes of a gradient, but not always those of about 10%.", "At Y1, Y2 and Sn, a coarser mesh of k-points may change the gradient by up to a quarter, or by 0.04 × 10²¹ V/m² where it is small.", "The remaining notes are on the crystal's structure and ground state.", "The crystal's relaxation moved far from the starting structure.", "The ground state's bands, in r²SCAN+rVV10, touch or overlap only slightly, and that functional can close a real gap."]}, "run_times": {"this_property": ["r²SCAN+rVV10 single point with electric field gradients, 2 runs (20 atoms): 53 s (180 k-points) and 86 s (360 k-points) on 16 vCPUs (Intel Xeon).", "r²SCAN+rVV10 single point (20 atoms, 180 k-points): 55 s on 16 vCPUs (Intel Xeon).", "Together these used 52 vCPU-minutes."]}}